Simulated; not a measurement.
{"material": "amorphous SiO₂/largely crystalline HfO₂ with an oxide layer of 75% Ti and 25% Ge", "family": "dipole layers between amorphous silica and largely crystalline hafnia", "design": {"dopant": "Ti", "codopant": "Ge", "share": 25}, "added_cations_1e14_per_cm2": {"Ge": 1.81, "Ti": 5.44}, "method": "Learned potentials made this structure. NEP89 quenched the two films, and PET-MAD relaxed them, and then, with every mass set to 25 u, melted the middle of the stack at 5000 K, held it at 3200 K for 4.5 ps, cooled it to 1400 K in 9 ps and then to 100 K, and relaxed it. r²SCAN at 500 eV (PAW, Γ point, dipole correction) then relaxed it for up to 12 steps, towards 0.12 eV/Å. Atoms tagged 0 stayed where the potentials put them, and those tagged 2 moved as one body. The undoped stacks' and crystalline oxides' values were calculated beforehand in the DFT code, with the same PAW files. A threshold shift is the vacuum step of a blank, which is the same stack with a layer of HfO₂, less this stack's.", "check_against_measurements": "This method missed its check: for six elements, differences between mean shifts were 0.32 V off, where 0.25 was allowed and predicting no change gives 0.44. That supports a large change's direction, and not its size. The other quantities are unchecked. No measured shift was compared for Ge. Measured with Ti alone, in other stacks: about +0.25 V for 1 nm of its oxide (Maeng et al., Applied Physics Letters 96, 082905, 2010).", "limits": "There is no silicon channel, gate metal or fixed charge, and the layer was put at the interface by hand. The potentials have no explicit long-range electrostatics. PET-MAD's energies favour large dipoles more than r²SCAN's do, so it probably exaggerates differences between layers. The slab's free faces can set its gap. The melt's height is fixed by an assumed volume for each oxide, which the added thickness mostly repeats.", "note": "This is one small glass. Its step scatters from glass to glass by 0.6 to 1.2 V, depending on the layer, so only the mean of many is a prediction. A state's shares are as the DFT code divides it among the atoms, and another division would give other shares.", "zero_of_the_shifts": "The blank only adds HfO₂ to HfO₂, which should shift nothing, yet its vacuum step lies 0.26 ± 0.05 V from that of the stack with no layer, for an unknown cause. So the zero of these shifts is unsure by about that much, and those from the blank were mostly more negative than the measured ones. This layer's mean shift is negative from the blank and positive from the stack with no layer, so the calculation doesn't show which way it moves a threshold.", "threshold_shift_of_all_cells_V": {"mean": -0.078, "standard_error": 0.054, "cells": 124, "mean_from_the_stack_with_no_layer": 0.187}, "r2SCAN": {"vacuum_step_hafnia_less_silica_eV": -2.318, "slab_gap_eV": 2.179, "highest_filled_state_shares": {"Si": 0.04, "O": 0.95, "Hf": 0.0, "Ti": 0.0, "Ge": 0.0}, "lowest_empty_state_shares": {"Si": 0.0, "O": 0.23, "Hf": 0.05, "Ti": 0.71, "Ge": 0.0}, "threshold_shift_V": 0.297, "largest_force_left_eV_per_angstrom": 0.058, "dopants": {"Ge": {"effective_coordination_number": 4.41, "oxygen_bond_angstrom": 1.794, "share_of_its_oxygens_on_Si": 0.56, "share_of_its_oxygens_on_Hf": 0.33}, "Ti": {"effective_coordination_number": 4.0, "oxygen_bond_angstrom": 1.827, "share_of_its_oxygens_on_Si": 0.33, "share_of_its_oxygens_on_Hf": 0.62}}, "Si_O_Si_bridges": 40, "oxygens_on_one_Si": 16, "O_O_bonds": 0}, "structure_from_the_learned_potentials": {"cell_angstrom": [10.5, 10.5, 29.0], "elements": "Si O O Si O O Si O O O O O O O O O O O Si Si O Si O O O O Si Si O O Si O O Si Si O Si O Si Si O O O O Si Si O O O O O O O Si Si O O O Si Si Si O O Si O O O Si O O O Si O Hf Hf O Hf O O O Hf O O Hf O O O O O O Hf Hf Hf O O O O Hf O Hf Hf O O Hf Hf O O Hf O Hf Hf O Hf O Hf O Hf O O O O O Hf O O Hf O O O Hf O O O O O O O O O O O Hf O Hf O Ti Ti Ti O Ti O Ge O O O O Ti O O O O Ti Ge O O O O O", "tags": "110110010111001001101111011001000100010100000111100100100011011010001010111222122112212221121211222211121221122221121111221122121121211221221112111111111111111111111111", "positions_angstrom": [[5.127, 0.69, 12.86], [0.842, 7.178, 10.047], [6.627, 9.704, 5.562], [0.071, 0.388, 11.348], [4.782, 6.921, 12.479], [6.718, 4.893, 7.756], [4.509, 2.993, 8.469], [5.871, 2.972, 9.364], [7.6, 8.615, 7.853], [0.724, 0.332, 12.834], [3.93, 4.326, 12.698], [7.495, 9.9, 10.389], [5.556, 5.339, 5.418], [1.045, 4.351, 6.079], [3.334, 6.528, 10.037], [8.348, 3.036, 8.419], [1.243, 9.675, 5.692], [7.749, 4.694, 10.27], [8.902, 4.291, 11.344], [0.204, 8.68, 6.469], [4.298, 9.855, 10.02], [7.773, 0.118, 11.818], [5.506, 10.365, 17.405], [8.82, 7.729, 9.747], [4.457, 6.346, 7.538], [0.869, 1.269, 10.272], [2.146, 7.12, 10.995], [7.862, 9.688, 6.638], [9.864, 2.401, 6.382], [10.142, 3.568, 10.639], [4.021, 10.445, 8.578], [7.293, 3.114, 5.97], [2.915, 6.08, 5.445], [0.952, 2.858, 10.033], [3.371, 5.82, 8.601], [4.822, 3.277, 6.889], [7.117, 3.914, 8.999], [10.476, 9.442, 10.703], [1.555, 5.878, 6.335], [4.39, 5.713, 13.422], [3.652, 4.265, 9.018], [3.831, 10.454, 5.458], [1.917, 5.953, 7.916], [3.85, 1.557, 8.668], [6.113, 4.17, 6.417], [3.032, 3.019, 12.332], [6.039, 7.832, 10.184], [1.695, 6.253, 12.318], [6.58, 1.124, 12.25], [1.891, 1.73, 6.311], [5.171, 9.845, 7.596], [1.912, 2.763, 13.501], [8.015, 0.734, 7.127], [0.844, 2.901, 6.815], [2.384, 5.151, 15.656], [9.223, 9.119, 5.96], [2.683, 10.059, 7.743], [0.941, 3.118, 8.429], [10.327, 8.326, 9.556], [7.38, 8.507, 9.521], [2.395, 0.167, 6.256], [9.536, 5.511, 12.204], [8.116, 9.61, 13.11], [8.362, 2.306, 6.948], [3.985, 1.696, 12.266], [4.749, 7.971, 5.539], [0.517, 7.113, 6.077], [4.431, 6.442, 5.924], [5.774, 5.214, 14.307], [0.293, 8.938, 8.076], [2.23, 3.307, 10.944], [5.069, 9.499, 5.997], [2.318, 7.969, 16.392], [6.406, 2.323, 19.449], [9.585, 0.642, 17.089], [3.712, 9.176, 21.762], [4.83, 7.428, 22.051], [6.195, 0.425, 23.524], [2.292, 3.979, 19.374], [3.711, 5.681, 21.763], [4.828, 0.427, 22.048], [7.764, 7.784, 15.793], [10.216, 1.553, 15.414], [7.493, 9.17, 23.152], [3.712, 2.179, 21.761], [10.196, 7.543, 19.924], [8.963, 5.674, 21.763], [6.239, 2.171, 21.565], [8.637, 0.421, 23.574], [5.453, 7.686, 16.774], [6.214, 1.351, 16.067], [2.245, 9.175, 23.156], [1.114, 5.606, 19.402], [3.388, 3.928, 23.575], [0.93, 5.239, 14.962], [5.041, 3.877, 19.795], [8.637, 3.919, 23.573], [4.827, 3.929, 22.049], [8.642, 7.422, 23.58], [7.49, 2.17, 23.15], [3.687, 7.272, 17.885], [7.937, 1.883, 18.078], [10.44, 2.369, 17.902], [2.242, 2.177, 23.151], [6.596, 6.045, 16.049], [0.946, 3.927, 23.525], [8.964, 9.17, 21.762], [1.507, 9.374, 19.568], [3.035, 3.693, 15.959], [10.081, 7.422, 22.054], [10.077, 3.922, 22.05], [0.993, 9.166, 21.572], [7.492, 5.671, 23.152], [10.492, 0.412, 19.911], [6.918, 8.972, 17.312], [3.394, 7.429, 23.582], [1.235, 2.061, 19.475], [7.388, 7.354, 18.831], [5.277, 2.387, 17.665], [5.203, 0.7, 19.89], [6.241, 9.168, 21.568], [6.2, 7.422, 23.525], [3.666, 3.747, 17.851], [2.807, 1.86, 18.047], [6.196, 3.925, 23.523], [2.242, 5.677, 23.155], [2.127, 7.329, 19.338], [0.989, 2.171, 21.567], [7.626, 3.948, 19.78], [9.0, 3.818, 18.328], [6.24, 5.672, 21.567], [4.992, 5.392, 17.574], [0.99, 5.671, 21.569], [10.305, 3.91, 19.925], [8.228, 5.305, 14.93], [3.388, 0.428, 23.574], [8.962, 2.17, 21.759], [5.195, 0.924, 14.487], [0.951, 7.422, 23.53], [0.946, 0.427, 23.524], [2.568, 0.489, 20.008], [6.207, 5.595, 19.331], [4.819, 7.022, 19.663], [10.078, 0.421, 22.05], [7.195, 2.866, 15.318], [8.88, 8.79, 14.537], [1.124, 1.32, 14.288], [0.268, 6.04, 13.393], [5.046, 9.607, 12.577], [3.985, 0.485, 18.551], [7.488, 5.071, 17.545], [4.641, 8.495, 11.247], [2.844, 8.456, 11.514], [0.916, 10.139, 17.694], [9.969, 7.609, 13.834], [3.425, 6.014, 14.733], [7.377, 4.081, 14.032], [2.254, 0.203, 15.239], [8.931, 9.164, 17.959], [2.409, 5.611, 17.325], [3.37, 9.274, 18.429], [9.153, 7.42, 18.499], [1.498, 9.427, 16.14], [7.759, 10.475, 16.078], [10.257, 9.475, 15.611], [9.094, 1.012, 11.58], [10.029, 5.728, 18.069], [8.132, 3.467, 12.519]]}, "structure_after_r2SCAN": {"cell_angstrom": [10.5, 10.5, 29.0], "elements": "Si O O Si O O Si O O O O O O O O O O O Si Si O Si O O O O Si Si O O Si O O Si Si O Si O Si Si O O O O Si Si O O O O O O O Si Si O O O Si Si Si O O Si O O O Si O O O Si O Hf Hf O Hf O O O Hf O O Hf O O O O O O Hf Hf Hf O O O O Hf O Hf Hf O O Hf Hf O O Hf O Hf Hf O Hf O Hf O Hf O O O O O Hf O O Hf O O O Hf O O O O O O O O O O O Hf O Hf O Ti Ti Ti O Ti O Ge O O O O Ti O O O O Ti Ge O O O O O", "tags": "110110010111001001101111011001000100010100000111100100100011011010001010111222122112212221121211222211121221122221121111221122121121211221221112111111111111111111111111", "positions_angstrom": [[5.177, 0.971, 12.649], [0.871, 7.279, 10.057], [6.627, 9.704, 5.562], [0.095, 0.528, 11.258], [4.964, 7.144, 12.43], [6.718, 4.893, 7.756], [4.509, 2.993, 8.469], [5.868, 2.986, 9.372], [7.6, 8.615, 7.853], [0.628, 0.483, 12.788], [4.027, 4.562, 12.564], [7.534, 10.059, 10.186], [5.556, 5.339, 5.418], [1.045, 4.351, 6.079], [3.352, 6.558, 10.026], [8.348, 3.036, 8.419], [1.243, 9.675, 5.692], [7.731, 4.752, 10.237], [8.946, 4.428, 11.255], [0.204, 8.68, 6.469], [4.285, 9.909, 10.031], [7.792, 0.353, 11.56], [5.662, 10.81, 17.123], [8.834, 7.808, 9.794], [4.457, 6.346, 7.538], [1.045, 1.41, 10.331], [2.188, 7.198, 10.969], [7.862, 9.688, 6.638], [9.864, 2.401, 6.382], [10.177, 3.694, 10.581], [4.021, 10.445, 8.578], [7.293, 3.114, 5.97], [2.915, 6.08, 5.445], [1.002, 2.987, 10.018], [3.371, 5.82, 8.601], [4.822, 3.277, 6.889], [7.117, 3.914, 8.999], [10.501, 9.576, 10.638], [1.555, 5.878, 6.335], [4.485, 5.926, 13.31], [3.652, 4.265, 9.018], [3.831, 10.454, 5.458], [1.917, 5.953, 7.916], [3.85, 1.557, 8.668], [6.113, 4.17, 6.417], [3.084, 3.288, 12.203], [6.08, 7.971, 10.218], [1.706, 6.321, 12.279], [6.569, 1.349, 11.894], [1.891, 1.73, 6.311], [5.171, 9.845, 7.596], [1.946, 3.072, 13.355], [8.015, 0.734, 7.127], [0.844, 2.901, 6.815], [2.425, 5.496, 15.451], [9.223, 9.119, 5.96], [2.683, 10.059, 7.743], [0.941, 3.118, 8.429], [10.332, 8.396, 9.559], [7.404, 8.579, 9.498], [2.395, 0.167, 6.256], [9.517, 5.723, 12.038], [8.12, 9.9, 12.89], [8.362, 2.306, 6.948], [3.985, 1.938, 12.094], [4.749, 7.971, 5.539], [0.517, 7.113, 6.077], [4.431, 6.442, 5.924], [5.843, 5.414, 14.202], [0.293, 8.938, 8.076], [2.235, 3.595, 10.868], [5.069, 9.499, 5.997], [2.431, 8.32, 16.108], [6.566, 2.758, 19.126], [9.716, 1.029, 16.872], [3.858, 9.628, 21.404], [4.976, 7.88, 21.693], [6.341, 0.877, 23.165], [2.451, 4.39, 19.094], [3.857, 6.134, 21.404], [4.974, 0.879, 21.69], [7.949, 8.193, 15.562], [10.306, 1.918, 15.196], [7.639, 9.622, 22.794], [3.858, 2.631, 21.402], [10.369, 7.967, 19.557], [9.109, 6.126, 21.405], [6.385, 2.623, 21.207], [8.784, 0.873, 23.215], [5.595, 8.143, 16.45], [6.406, 1.77, 15.811], [2.391, 9.627, 22.797], [1.271, 6.033, 19.041], [3.534, 4.381, 23.217], [0.932, 5.561, 14.862], [5.19, 4.328, 19.471], [8.783, 4.371, 23.214], [4.973, 4.382, 21.69], [8.788, 7.875, 23.221], [7.636, 2.622, 22.791], [3.83, 7.693, 17.554], [8.101, 2.247, 17.84], [10.588, 2.803, 17.59], [2.388, 2.629, 22.792], [6.73, 6.487, 15.756], [1.092, 4.379, 23.166], [9.11, 9.622, 21.404], [1.664, 9.776, 19.229], [3.119, 4.06, 15.728], [10.228, 7.874, 21.696], [10.224, 4.374, 21.691], [1.139, 9.618, 21.213], [7.639, 6.124, 22.794], [10.619, 0.854, 19.549], [7.051, 9.396, 17.035], [3.54, 7.881, 23.223], [1.39, 2.493, 19.134], [7.539, 7.782, 18.524], [5.466, 2.863, 17.348], [5.348, 1.146, 19.561], [6.387, 9.621, 21.209], [6.346, 7.875, 23.167], [3.829, 4.162, 17.58], [2.971, 2.278, 17.731], [6.342, 4.378, 23.165], [2.388, 6.13, 22.796], [2.306, 7.752, 19.042], [1.135, 2.623, 21.209], [7.775, 4.398, 19.43], [9.146, 4.25, 17.982], [6.386, 6.124, 21.208], [5.115, 5.854, 17.267], [1.136, 6.123, 21.211], [10.449, 4.363, 19.57], [8.342, 5.769, 14.596], [3.534, 0.88, 23.215], [9.108, 2.622, 21.401], [5.396, 1.407, 14.226], [1.097, 7.874, 23.172], [1.093, 0.879, 23.166], [2.709, 0.903, 19.68], [6.348, 6.047, 19.008], [4.99, 7.494, 19.343], [10.224, 0.873, 21.691], [7.523, 3.292, 15.271], [9.028, 9.154, 14.266], [1.183, 1.61, 14.089], [0.216, 6.27, 13.269], [5.04, 9.868, 12.552], [4.114, 0.895, 18.24], [7.625, 5.535, 17.23], [4.692, 8.643, 11.279], [2.895, 8.5, 11.554], [1.067, 10.523, 17.393], [10.085, 7.948, 13.552], [3.481, 6.34, 14.541], [7.514, 4.394, 13.882], [2.412, 0.569, 14.993], [9.064, 9.598, 17.699], [2.509, 6.0, 17.096], [3.512, 9.69, 18.074], [9.299, 7.836, 18.146], [1.629, 9.782, 15.844], [7.908, 10.874, 15.81], [10.391, 9.819, 15.362], [9.131, 1.217, 11.322], [10.171, 6.156, 17.723], [8.262, 3.584, 12.475]]}, "run_times": ["melt and quench of 2 cells with the learned potential PET-MAD, 64 runs (168 atoms): 2,078 to 5,121 s each on 4 vCPUs (AMD EPYC, Intel Xeon).", "r²SCAN relaxation, 128 runs (168 atoms): 101 to 669 s each on 16 vCPUs (AMD EPYC, Intel Xeon).", "HSE06 single point, 4 runs (168 atoms): 376 to 597 s each on 16 vCPUs (AMD EPYC)."]}